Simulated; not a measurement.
{"formula": "ZnCoF6", "space_group": "R-3", "property": "lattice thermal conductivity", "of": {"temperature_K": 300}, "method": {"name": "the phonons' Boltzmann equation with three-phonon, four-phonon and isotope scattering but none by spins, and wave-like tunnelling between branches, on forces from r²SCAN+U", "program": "The DFT code, phono3py 4.13 and FourPhonon 1.3, with our own scripts for the force constants", "known_error": "In our test of r²SCAN near 300 K on 44 crystals that are bonded in three dimensions, it lay typically 13% above single crystals' measured values and 50% above polycrystals', and one in ten was off by a factor of 2. None of those was a metal or a magnet, or held hydrogen."}, "notes": ["Those differ slightly, which adds to the error of any difference between the runs, and can by itself fail a check.", "The crystal is taken as perfectly ordered, and any mixing of its elements on one kind of site, as in a solid solution, would usually lower the conductivity, and greatly if their masses differ widely.", "The conductivity is a mean over directions, for the perfect lattice as it is at 0 K, whether or not that survives to this temperature.", "The force constants were fitted to the forces in 84 randomly displaced supercells, with Born charges found by perturbation theory with PBEsol+U, on the crystal as relaxed in that, with a U of 3.32 eV on Co.", "The forces are those of the antiferromagnetic state that was calculated, at 0 K. Heat that the spins carry is left out, and so is their scattering of phonons. That scattering would lower the lattice's part, above all where the spins are disordered. In our test at 300 K, MnF₂, MnO and MnTe, and NiO and Fe₂O₃ with a U, came out at 0.7 to 1.4 times their measured conductivities, but Cr₂O₃ at 3.4 times.", "The strongest bonds set the cubic forces' share, which says little of a loosely held atom.", "The carriers' medians are weighted by the heat that each mode carries, and that of the free path needn't be the product of the other two. These medians follow whichever modes still carry the heat, so more scattering can raise them.", "Branches are counted from the lowest at each wavevector.", "The phonons' mesh has 1,089 wavevectors, and a listed mode's share of the heat is that of all its equivalent wavevectors together. The modes nearest Γ also stand for the longer waves that the mesh misses, so their shares, and those of the lowest frequencies, depend on the mesh.", "Tunnelling between branches is in the conductivity, and is left out of the shares of the heat and of the medians.", "The heat capacity and the diffusivity too are the vibrations' alone.", "Wavevectors q are in the reciprocal axes of the conventional cell.", "The remaining notes are on the crystal's structure and ground state.", "In our tests on five chlorides and bromides, the gap in r²SCAN with a U was up to 1.5 eV too narrow. We have tested no fluoride, whose gap may be several eV too narrow.", "r²SCAN+U can choose the wrong magnetic order, or give one to a crystal that really has none."], "values": {"conductivity_W_per_m_K": 5.6, "conductivity_by_axis_W_per_m_K": {"a": 5.1, "b": 5.1, "c": 6.7}, "isotopically_pure_conductivity_W_per_m_K": 5.6, "conductivity_in_100_nm_grains_W_per_m_K": 4.2, "conductivity_by_axis_within_one_100_nm_grain_W_per_m_K": {"a": 3.8, "b": 3.8, "c": 5.0}, "frequency_below_which_heat_is_carried_in_100_nm_grains_cm-1": {"50%": 71, "90%": 159}, "percent_of_heat_by_the_lowest_three_branches_in_100_nm_grains": 85, "lattice_thermal_diffusivity_mm2_per_s": 1.9, "isochoric_heat_capacity_MJ_per_m3_K": 2.98, "heat_carriers": {"median_free_path_nm": 20, "median_speed_km_per_s": 3.2, "median_lifetime_ps": 6.8, "percent_of_heat_capacity_that_carries_half_the_heat": 1.5}, "frequency_below_which_heat_is_carried_cm-1": {"50%": 60, "90%": 130}, "percent_of_heat_by_frequency_cm-1": {"0 to 25": 16, "25 to 50": 25, "50 to 75": 24, "75 to 100": 20, "100 to 125": 4, "125 to 150": 2, "150 to 175": 2, "175 to 200": 1, "200 to 225": 1, "over 225": 5}, "percent_of_heat_by_branch": {"1": 40, "2": 33, "3": 16, "4": 1, "5": 2, "6": 2, "7 to 24": 6}, "modes_that_carry_the_most_heat": [{"branch": 1, "at": "q = (1/11, 0, 0)", "equivalent_wavevectors": 6, "frequency_cm-1": 19, "speed_km_per_s": 3.8, "lifetime_ps": 65, "percent_of_heat": 7.0}, {"branch": 2, "at": "q = (1/11, 0, 0)", "equivalent_wavevectors": 6, "frequency_cm-1": 23, "speed_km_per_s": 4.7, "lifetime_ps": 33, "percent_of_heat": 5.4}, {"branch": 3, "at": "q = (1/11, 0, 0)", "equivalent_wavevectors": 6, "frequency_cm-1": 32, "speed_km_per_s": 5.2, "lifetime_ps": 15, "percent_of_heat": 3.1}, {"branch": 2, "at": "q = (0, 1/11, 1/3)", "equivalent_wavevectors": 6, "frequency_cm-1": 30, "speed_km_per_s": 3.7, "lifetime_ps": 24, "percent_of_heat": 2.6}, {"branch": 1, "at": "q = (0, 1/11, 1/3)", "equivalent_wavevectors": 6, "frequency_cm-1": 25, "speed_km_per_s": 2.7, "lifetime_ps": 37, "percent_of_heat": 2.1}, {"branch": 1, "at": "q = (1/11, 0, 1/3)", "equivalent_wavevectors": 6, "frequency_cm-1": 24, "speed_km_per_s": 2.1, "lifetime_ps": 47, "percent_of_heat": 1.7}, {"branch": 3, "at": "q = (0, 0, 1/3)", "equivalent_wavevectors": 2, "frequency_cm-1": 42, "speed_km_per_s": 4.8, "lifetime_ps": 20, "percent_of_heat": 1.7}, {"branch": 2, "at": "q = (1/11, 1/11, 1/3)", "equivalent_wavevectors": 6, "frequency_cm-1": 37, "speed_km_per_s": 3.6, "lifetime_ps": 18, "percent_of_heat": 1.4}], "heat_capacity_weighted_anharmonic_linewidth_percent_of_frequency": 3.0, "cubic_forces_at_classical_thermal_displacements_percent_of_harmonic": 18, "four_phonon_percent_of_heat_carrying_phonons_scattering": 9, "tunnelling_percent_of_conductivity": 5}, "structure": {"cell": {"a": 4.887, "c": 13.047}, "sites": [["Zn", "3a", 0, 0, 0], ["Co", "3b", 0, 0, 0.5], ["F", "18f", 0.0201, 0.3097, 0.5787]], "relaxed_in": "r²SCAN+U (U = 2.3 eV on Co)", "starting_structure": "a calculated one from the Materials Project"}, "ground_state": {"method": "r²SCAN+U", "program": "dft", "energy_above_hull_meV_per_atom": 0, "magnetic_order": "antiferromagnetic"}, "notes_on_the_results": {"notes": ["The conductivity would be 10% higher without four-phonon scattering, and 1% higher in the relaxation-time approximation.", "Our own correction for the longest sound waves, which phono3py's mesh samples poorly, gives 11% of the conductivity.", "The grains' walls are taken to scatter every phonon. The conductivity in grains includes 0.30 W/(m K) of tunnelling, which was calculated again with the walls' scattering added to the modes' widths. The values by axis within one grain include tunnelling.", "Tunnelling isn't calculated again for the mean values without four-phonon scattering and with one isotope of each element, but is held at 0.30 W/(m K).", "By the fitted force constants, the lowest optical mode at Γ is 145 cm⁻¹, with 100% of its kinetic energy on F; and the lowest mode of the waves that double the cell, at q = (0, 1/2, 1), is 75 cm⁻¹, moving the atoms mostly perpendicular to c, with 39% of its kinetic energy on F, 36% on Zn and 25% on Co. A mode can be low because its atoms are heavy, so these shares needn't show which atom is held most loosely.", "A separate calculation of its harmonic spectrum, by frozen waves, found no imaginary mode at its own wavevectors."]}, "run_times": {"this_property": ["Drawing of randomly displaced supercells: 3 s on 4 vCPUs (AMD EPYC).", "r²SCAN+U single point, 86 runs (spin-polarised): from 23 s (48 atoms, 6 k-points) to 4.3 min (80 atoms, 2×2×2 k-mesh) on 16 vCPUs (AMD EPYC), summing to 2.2 h.", "r²SCAN+U single point, with its SCF unconverged (80 atoms, 2×2×2 k-mesh, spin-polarised): 9.2 min on 16 vCPUs (AMD EPYC).", "r²SCAN+U single point (80 atoms, 2×2×2 k-mesh, spin-polarised): 17 min on 32 vCPUs (AMD EPYC).", "r²SCAN+U single point (64 atoms, 2×2×2 k-mesh, spin-polarised): 2.3 min on 16 vCPUs (AMD EPYC).", "PBEsol+U single point (16 atoms, 50 k-points, spin-polarised): 9 s on 4 vCPUs (AMD EPYC).", "PBEsol+U search for the lowest filling of the orbitals, 2 runs (16 atoms, 16 k-points, spin-polarised, light settings): 4 to 37 s each on 4 vCPUs (AMD EPYC).", "PBEsol+U single point, 3 runs (16 atoms, spin-polarised): from 6 s (50 k-points) to 8 s (32 k-points, light settings) on 4 vCPUs (AMD EPYC), summing to 20 s.", "PBEsol+U single point (16 atoms, 256 k-points, spin-polarised): 8 s on 16 vCPUs (AMD EPYC).", "PBEsol+U relaxation (16 atoms, 50 k-points, spin-polarised, 6 steps): 13 s on 4 vCPUs (AMD EPYC).", "PBEsol+U single point with band energies, 2 runs (16 atoms, 256 k-points, spin-polarised): 11 s (bands at 78 k-points) and 12 s (bands at 55 k-points) on 16 vCPUs (AMD EPYC).", "PBEsol+U DFPT permittivity and Born charges with their ground state (16 atoms, 196 k-points, 256-point k-mesh for the field's response in a reduced basis, spin-polarised): 4.7 min on 16 vCPUs (AMD EPYC).", "phono3py and FourPhonon, phonon Boltzmann transport with three-phonon scattering and randomly sampled four-phonon processes, after a fit of force constants to given forces (8 atoms, 1,089 three-phonon q-points): 2.8 min on 16 vCPUs (Intel Xeon).", "Together these used 50 vCPU-hours."]}}